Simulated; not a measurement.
{"formula": "BaCu2GeSe4", "space_group": "I222", "property": "spin–orbit splittings at the band edges", "method": {"name": "r²SCAN with spin–orbit coupling", "program": "our DFT code", "known_error": "In our tests on 11 semiconductors with no atom heavier than tellurium, r²SCAN's split-off energies were typically 5% under the measured ones (in Carrier and Wei, arXiv:cond-mat/0403409), while its gaps are usually too narrow, and its spin splittings have had only one test against measurement (Sakano et al., arXiv:1205.3005)."}, "notes": ["The bands, and so the gap, were made self-consistent with spin–orbit coupling, with no atom moved.", "Coordinates of k are in the reciprocal axes of the conventional cell.", "The remaining notes are on the crystal's structure and ground state.", "r²SCAN+rVV10 puts Cu's and Ag's filled d levels too high, so such a compound's gap is typically 0.6 to 1.1 eV too narrow, and can close."], "caution": "Some of these results are doubtful; see the notes after them.", "values": {"r²SCAN_gap_without_the_coupling_eV": 0.29, "r²SCAN_gap_with_the_coupling_eV": 0.3, "valence_top_at": "zone-boundary point k = (0, 0, 1)", "conduction_bottom_at": "zone-boundary point k = (0, 0, 1)", "valence_spin_splitting_meV": 0, "valence_spin_splitting_coefficient_α_eV_Å": 0.12, "conduction_spin_splitting_meV": 0, "conduction_spin_splitting_coefficient_α_eV_Å": 0.15}, "measured": ["Measured on BaCu2GeSe4 (P31): band gap 1.91 eV (powder, optical).", "Measured on Cu2BaGeSe4 (trigonal, P31): band gap 1.88 eV (single crystal)."], "structure": {"cell": {"a": 6.514, "b": 7.543, "c": 8.254}, "sites": [["Ba", "2a", 0, 0, 0], ["Cu", "4j", 0, 0.5, 0.1586], ["Ge", "2c", 0, 0, 0.5], ["Se", "8k", 0.2133, 0.1788, 0.6665]], "relaxed_in": "r²SCAN+rVV10", "starting_structure": "a calculated one from the Alexandria database"}, "ground_state": {"method": "r²SCAN+rVV10", "program": "our DFT code", "energy_above_hull_meV_per_atom": 51, "magnetic_order": "none"}, "repeats": [{"of": "a study of the band edges with spin–orbit coupling", "report": ["VASP calculated the crystal again in r²SCAN with spin–orbit coupling, self-consistently and with no atom moved. VASP's levels were taken at the k-points of our DFT code's edges. The bands without the coupling are our DFT code's, and so is the finding of which levels have opposed spins.", "Band gap with the coupling: 0.31 eV, direct, at the zone-boundary point k = (0, 0, 1). Here k is in the reciprocal axes of the conventional cell.", "Without the coupling, neither edge is a threefold level that lies clear of the other bands, so no split-off energy is given.", "Spins at the valence edge: the band's two branches lie within 1 meV of each other. Near the zone-boundary point k = (0, 0, 1) they part by 2αk, with a linear coefficient α of 0.12 eV Å along [0 0 1], 0.09 along [0 1 0], and 0.06 at right angles to both.", "Spins at the conduction edge: the band's two branches lie within 1 meV of each other. Near the zone-boundary point k = (0, 0, 1) they part by 2αk, with a linear coefficient α of 0.15 eV Å along [0 0 1], 0.09 along [1 0 0], and next to nothing at right angles to both."]}], "notes_on_the_results": {"notes": ["r²SCAN's gap with the coupling, 0.30 eV, is well under HSE06's with spin–orbit coupling, 0.99, which can make the spin splittings many times too large.", "Without the coupling, neither edge is a threefold level that lies clear of the other bands, so no split-off energy is given.", "Spins at the valence edge: the band's two branches lie within 1 meV of each other. Near the zone-boundary point k = (0, 0, 1) they part by 2αk, with a linear coefficient α of 0.12 eV Å along [0 0 1], 0.09 along [0 1 0], and 0.07 at right angles to both. The spins point towards the point or away from it, in a radial pattern, one way where k lies along [1 0 0] and the other way where it lies across that. Their component along any one axis makes up at most 52% of their squared length, with each direction of k weighted by its splitting squared. Rashba's pattern makes up 0% of the spins' squared length, with the same weights.", "Spins at the conduction edge: the band's two branches lie within 1 meV of each other. Near the zone-boundary point k = (0, 0, 1) they part by 2αk, with a linear coefficient α of 0.15 eV Å along [0 0 1], 0.09 along [1 0 0], and next to nothing at right angles to both. The spins turn the opposite way to k as k goes round the point, in Dresselhaus's pattern. Their component along any one axis makes up at most 72% of their squared length, with each direction of k weighted by its splitting squared. Rashba's pattern makes up 0% of the spins' squared length, with the same weights.", "The remaining notes are on the crystal's structure and ground state.", "Another structure of this formula, one from the Materials Project in space group P3_121, lies 40 meV per atom below the crystal."]}, "run_times": {"this_property": ["Our DFT code, r²SCAN single point, 2 runs (8 atoms): 8 s (45 k-points) and 18 s (6×6×6 k-mesh) on 4 vCPUs.", "Our DFT code, r²SCAN single point with band energies, 2 runs (8 atoms, 5×5×5 k-mesh): 13 s (bands at 4 k-points) and 39 s (bands at 102 k-points) on 4 vCPUs (Intel Xeon).", "Our DFT code, r²SCAN+SOC single point with band energies (8 atoms, 72 k-points, with a search for the band edges over many further k-points): 37 s on 16 vCPUs (AMD EPYC).", "Together these used 15 vCPU-minutes."]}}